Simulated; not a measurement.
{"formula": "Ta4CN3", "space_group": "Pm-3m", "property": "Bader charges", "method": {"name": "r²SCAN, with Bader's analysis of the density", "program": "our DFT code", "known_error": "In our tests on over 100 crystals, our DFT code's and VASP's mean charges of an element differed by 0.01 e in the median, and by about 0.3 e at most, in perchlorates, where our DFT code's match a calculation with all the electrons."}, "notes": ["A Bader charge is not an oxidation state: in a salt it's usually smaller, and in an alloy it also counts how the atoms share the space.", "Our own script averages the atoms' charges, and gives any maximum of the density on a bond between two like atoms of a non-metal or metalloid to those atoms.", "Electrons between the atoms, as in an electride, count as an atom's unless the density has a maximum there.", "The values leave out spin–orbit coupling."], "values": {"mean_charges_e": {"Ta": 1.97, "C": -2.12, "N": -1.92}, "mean_basin_volumes_Å3": {"Ta": 10.8, "C": 11.4, "N": 10.4}}, "structure": {"cell": {"a": 4.412}, "sites": [["Ta", "1a", 0, 0, 0], ["Ta", "3c", 0, 0.5, 0.5], ["C", "1b", 0.5, 0.5, 0.5], ["N", "3d", 0.5, 0, 0]], "relaxed_in": "r²SCAN", "starting_structure": "an ordered model of a disordered alloy, made by putting other elements into a structure from the Materials Project or the Crystallography Open Database and relaxing it with the learned potential PET-OMat"}, "ground_state": {"method": "r²SCAN", "program": "our DFT code", "energy_above_hull_meV_per_atom": 284, "magnetic_order": "none"}, "run_times": {"this_property": ["Our DFT code, r²SCAN single point with Bader charges (8 atoms, 11×11×11 k-mesh): 10 s on 4 vCPUs (AMD EPYC)."]}}